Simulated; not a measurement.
{"formula": "Hg3BeSe4", "space_group": "I-42m", "property": "electric field gradients and quadrupole couplings", "method": {"name": "r²SCAN+rVV10", "program": "dft", "known_error": "These runs use's own PAW data, which differ from the ground state's."}, "notes": ["The gradients are for atoms at rest. Vzz is the tensor's principal value of largest size. A coupling is the size of eQVzz/h, for the isotope's tabulated quadrupole moment Q (Stone, IAEA, INDC(NDS)-0833, 2021). A site's number counts its element's sites in the structure's order.", "Spin–orbit coupling is left out, which can move the gradients at and beside Hg. In our tests it moved some heavy elements' by next to nothing, and Bi's in Bi₂Se₃ by over half.", "The remaining notes are on the crystal's structure and ground state.", "The ground state's two gaps alone don't show whether spin–orbit coupling has inverted the bands."], "caution": "The crystal's structure or ground state is in some doubt; see the notes after the results.", "values": {"sites": {"Hg1": {"Vzz_1e21_V_per_m2": 15.5, "asymmetry": 0.0, "Vzz_axis": "along c", "isotope": "201Hg", "quadrupole_coupling_size_MHz": 145, "highest_NQR_line_MHz": 72.6}, "Hg2": {"Vzz_1e21_V_per_m2": -5.47, "asymmetry": 0.0, "Vzz_axis": "along c", "isotope": "201Hg", "quadrupole_coupling_size_MHz": 51.2, "highest_NQR_line_MHz": 25.6}, "Be": {"Vzz_1e21_V_per_m2": 0.0}, "Se": {"Vzz_1e21_V_per_m2": -3.09, "asymmetry": 0.49}}}, "structure": {"cell": {"a": 5.894, "c": 11.666}, "sites": [["Hg", "2a", 0, 0, 0], ["Hg", "4d", 0, 0.5, 0.25], ["Be", "2b", 0, 0, 0.5], ["Se", "8i", 0.2191, 0.2191, 0.3886]], "relaxed_in": "r²SCAN+rVV10", "starting_structure": "a calculated one from the Alexandria database"}, "ground_state": {"method": "r²SCAN+rVV10", "program": "dft", "energy_above_hull_meV_per_atom": 38, "magnetic_order": "none"}, "notes_on_the_results": {"notes": ["At Be, Vzz is under 0.005 in size, and is counted as zero.", "We haven't compared a gradient at Hg1 and Hg2 with measurement, so the known error doesn't cover it.", "The remaining notes are on the crystal's structure and ground state.", "In r²SCAN+rVV10, a gap as narrow as this crystal's is often half the real one, or less."]}, "run_times": {"this_property": ["r²SCAN+rVV10 single point with electric field gradients (8 atoms, 200 k-points): 32 s on 4 vCPUs (Intel Xeon)."]}}